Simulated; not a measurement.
{"formula": "CsRb2Ag2Cl7", "space_group": "I4/mmm", "property": "electric field gradients and quadrupole couplings", "method": {"name": "r²SCAN+rVV10", "program": "dft", "known_error": "In our tests on 74 crystals, 83 quadrupole couplings of various elements lay typically 10% from the measured ones, and within 25% four times in five, though small ones can be far off."}, "notes": ["The gradients are for atoms at rest. Vzz is the tensor's principal value of largest size. A coupling is the size of eQVzz/h, for the isotope's tabulated quadrupole moment Q (Stone, IAEA, INDC(NDS)-0833, 2021). A site's number counts its element's sites in the structure's order."], "caution": "Some of these results are doubtful; see the notes after them.", "structure": {"cell": {"a": 5.092, "c": 26.024}, "sites": [["Cs", "2a", 0, 0, 0], ["Rb", "4e", 0, 0, 0.1808], ["Ag", "4e", 0, 0, 0.4026], ["Cl", "2b", 0, 0, 0.5], ["Cl", "4e", 0, 0, 0.3048], ["Cl", "8g", 0, 0.5, 0.0957]], "relaxed_in": "r²SCAN+rVV10", "starting_structure": "a calculated one from the Alexandria database"}, "values": {"sites": {"Cs": {"Vzz_1e21_V_per_m2": 0.42, "asymmetry": 0.0, "isotope": "133Cs", "quadrupole_coupling_size_MHz": 0.035, "highest_NQR_line_MHz": 0.008}, "Rb": {"Vzz_1e21_V_per_m2": -1.16, "asymmetry": 0.0, "isotope": "87Rb", "quadrupole_coupling_size_MHz": 3.74, "highest_NQR_line_MHz": 1.87}, "Ag": {"Vzz_1e21_V_per_m2": null}, "Cl1": {"Vzz_1e21_V_per_m2": 24.2, "asymmetry": 0.0, "Vzz_axis": "along c (towards a neighbouring Ag)", "isotope": "35Cl", "quadrupole_coupling_size_MHz": 47.9, "highest_NQR_line_MHz": 23.9}, "Cl2": {"Vzz_1e21_V_per_m2": 10.8, "asymmetry": 0.0, "Vzz_axis": "along c (towards a neighbouring Ag)", "isotope": "35Cl", "quadrupole_coupling_size_MHz": 21.4, "highest_NQR_line_MHz": 10.7}, "Cl3": {"Vzz_1e21_V_per_m2": 20.1, "asymmetry": 0.04, "Vzz_axis": "at right angles to c (towards a neighbouring Ag)", "isotope": "35Cl", "quadrupole_coupling_size_MHz": 39.7, "highest_NQR_line_MHz": 19.8}}}, "ground_state": {"method": "r²SCAN+rVV10", "program": "dft", "energy_above_hull_meV_per_atom": 5, "magnetic_order": "none"}, "notes_on_the_results": {"notes": ["In 10²¹ V/m², Vzz comes out as −1.17 (asymmetry 0.00) at Ag. That isn't given as a value, since it changes much with the k-points.", "By Löwdin's projections, Cl1's p orbital along the axis of Vzz holds 1.59 electrons, and the two across it 1.90 each on average; Cl2's p orbital along the axis of Vzz holds 1.77 electrons, and the two across it 1.95 each on average; Cl3's p orbital along the axis of Vzz holds 1.66 electrons, and the two across it 1.93 each on average. These counts move charge from anions to cations, so they compare only between sites with like neighbours, and to about 0.03 electron. In our tests such counts followed large changes of a gradient, but not always those of about 10%.", "At Cs and Rb, a coarser mesh of k-points may change the gradient by up to a quarter, or by 0.04 × 10²¹ V/m² where it is small.", "The remaining notes are on the crystal's structure and ground state.", "By the formula's charges, there are holes on its Ag or its anions, which r²SCAN+rVV10 may spread too far. So the real crystal may have moments or a gap, as most other salts with such holes do in our calculations."]}, "run_times": {"this_property": ["r²SCAN+rVV10 single point with electric field gradients (12 atoms, 675 k-points): 16 s on 16 vCPUs (Intel Xeon).", "r²SCAN+rVV10 single point with electric field gradients (12 atoms, 256 k-points): 37 s on 4 vCPUs (Intel Xeon).", "r²SCAN+rVV10 single point (12 atoms, 256 k-points): 49 s on 4 vCPUs (Intel Xeon).", "Together these used 10 vCPU-minutes."]}}